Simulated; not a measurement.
{"formula": "ScInSe2", "space_group": "R-3m", "property": "band gap under pressure", "method": {"name": "r²SCAN+rVV10, from cells of slightly less and more volume with the shape and atoms relaxed, at 0 K", "program": "dft", "known_error": "In our tests of r²SCAN on nine mostly stiff crystals without moments, the gap's dE/d ln V was on average 1.0 eV from the measured one and its dE/dP 7 meV per GPa, though a soft crystal's error per GPa can be many times that."}, "caution": "The crystal's structure or ground state is in some doubt; see the notes after the results.", "structure": {"cell": {"a": 3.896, "c": 22.827}, "sites": [["Sc", "3a", 0, 0, 0], ["In", "3b", 0, 0, 0.5], ["Se", "6c", 0, 0, 0.2665]], "relaxed_in": "r²SCAN+rVV10", "starting_structure": "a calculated one, made by putting other elements into a structure from the Materials Project or the Crystallography Open Database and relaxing it with the learned potential PET-OMat"}, "values": {"gap_slope_with_pressure_meV_per_GPa": -114, "gap_slope_with_log_volume_eV": 5.46, "least_direct_gap_slope_with_log_volume_eV": 3.45, "hydrostatic_bulk_modulus_GPa": 47.9}, "ground_state": {"method": "r²SCAN+rVV10", "program": "dft", "energy_above_hull_meV_per_atom": 36, "band_gap_eV": 0.24, "magnetic_order": "none"}, "notes_on_the_results": {"notes": ["With 1% less and more volume (steps of 0.01 in ln V), and the shape and atoms relaxed, the pressure changes by +0.49 and −0.47 GPa, which is a bulk modulus of 47.9 GPa. Each 1% of volume changes a by 0.35% and c by 0.30%.", "The r²SCAN+rVV10 gap changes by −55 meV when squeezed and by +54 meV when stretched, so dE/d ln V is 5.46 eV and dE/dP is −113.9 meV per GPa.", "The least direct gap changes by −35 meV when squeezed and by +34 meV when stretched, so its dE/d ln V is 3.45 eV and its dE/dP is −72.1 meV per GPa.", "The remaining notes are on the crystal's structure and ground state.", "In r²SCAN+rVV10, a gap as narrow as this crystal's is often half the real one, or less."]}, "run_times": {"this_property": ["r²SCAN+rVV10 relaxation in a fixed cell, 5 runs (4 atoms, 400 k-points): from 6 s (1 step) to 10 s (2 steps) on 4 vCPUs (AMD EPYC), summing to 40 s.", "r²SCAN+rVV10 single point with band energies, 3 runs (4 atoms, 256 k-points, bands at 150 k-points): 9 s each on 4 vCPUs (AMD EPYC), summing to 27 s.", "Together these used 4.5 vCPU-minutes."]}}